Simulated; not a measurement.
{"formula": "Y8Sn5Bi", "space_group": "I-4", "property": "magnetic ordering temperature, exchange couplings and magnons", "method": {"name": "r²SCAN linear response, with a classical Monte Carlo", "program": "The DFT code and UppASD 6.0.2"}, "notes": ["The spins are turned slightly, with all the electrons free to relax, and the energy is mapped on E = −Σ J e·e over pairs of unit vectors, so a positive J favours parallel spins.", "The Curie–Weiss temperature is much rougher than an ordering temperature, and can have the wrong sign where couplings compete.", "A coupling's neighbours are the number of such pairs that an atom of its first site has, on average.", "An element's sites are numbered as they come in the structure.", "The values leave out spin–orbit coupling."], "caution": "Some of these results are doubtful; see the notes after them.", "structure": {"cell": {"a": 9.317, "c": 9.304}, "sites": [["Y", "8g", 0.0713, 0.1752, 0.3047], ["Y", "8g", 0.0713, 0.3186, 0.9413], ["Sn", "2a", 0, 0, 0], ["Sn", "8g", 0.1267, 0.2501, 0.623], ["Bi", "2c", 0, 0.5, 0.25]], "relaxed_in": "r²SCAN", "starting_structure": "a calculated one from the Alexandria database"}, "values": {"curie_temperature_K": 30, "mean_field_temperature_K": 33, "curie_weiss_temperature_K": 32, "model_keeps_the_order": true, "magnon_bandwidth_meV": 196, "mean_spins_with_what_they_induce_μB": {"Y1": 0.13, "Y2": 0.09}, "chief_couplings": [{"pair": "Y1–Y1", "distance_Å": 3.52, "neighbours": 1, "J_meV": 1.37}, {"pair": "Y1–Y1", "distance_Å": 4.41, "neighbours": 2, "J_meV": 0.31}, {"pair": "Y1–Y1", "distance_Å": 4.5, "neighbours": 2, "J_meV": 0.33}, {"pair": "Y1–Y1", "distance_Å": 7.94, "neighbours": 2, "J_meV": 0.23}, {"pair": "Y1–Y2", "distance_Å": 3.56, "neighbours": 1, "J_meV": 0.71}, {"pair": "Y1–Y2", "distance_Å": 3.64, "neighbours": 1, "J_meV": 0.78}, {"pair": "Y1–Y2", "distance_Å": 3.98, "neighbours": 1, "J_meV": -0.01}, {"pair": "Y1–Y2", "distance_Å": 4.09, "neighbours": 1, "J_meV": 0.03}, {"pair": "Y2–Y2", "distance_Å": 3.63, "neighbours": 1, "J_meV": 0.55}]}, "ground_state": {"method": "r²SCAN", "program": "dft", "energy_above_hull_meV_per_atom": 22, "magnetic_order": "ferromagnetic", "kind_of_order_is_decided_in_this_method": false}, "notes_on_the_results": {"notes": ["No d or f shell in it has a moment of over 0.25 μB, so the model takes the atoms with the largest moments for its spins. Such moments needn't act as rigid spins, so its temperatures may be far off.", "In this calculation it is a metal.", "All of one atom's couplings add up to: Y1 +9.85, Y2 +6.04 meV. The model fades them out between 12 and 24 Å, and each sum is of the faded ones, though the chief couplings are given whole. Couplings that aren't listed change these sums markedly.", "In the model this order is stable against every small turn, so no spiral, canting or other order lies lower.", "Moments this small change their size as they turn, which the model leaves out, so the temperatures may be wrong by a factor of two or more.", "The magnons are from linear spin-wave theory without anisotropy, and the stiffness D of ħω = Dq² is 1430 meV Å². That is an exchange stiffness A of 1.3 pJ/m. But the long waves depend too much on distant couplings for that to be given as a value. The higher magnons would be broadened by the electrons' spin flips. The model holds these small moments at a fixed size, so its magnons may be far off.", "The response is on a k-mesh of 216 points, with a smearing of 0.1 eV.", "A metal's distant couplings converge slowly. In our test on 142 metals of up to 16 atoms, by the force theorem, a k-mesh 1.5 times as fine, with the couplings faded out by 36 Å, changed the mean-field temperature by a median 1%. It changed those stiffnesses and magnon speeds that we would give as values by a median 3%, and one in ten by over 14%, and it reversed the order's stability against small turns in 9 of the metals.", "The remaining notes are on the crystal's structure and ground state.", "The magnetic order is undecided, since no order with opposed spins was tried. DFT often gives a metal weak moments that the real one lacks, so this one's may not be real."]}, "run_times": {"this_property": ["r²SCAN single point (14 atoms, 32 k-points, spin-polarised, light settings): 20 s on 4 vCPUs (AMD EPYC).", "r²SCAN single point with exchange couplings (14 atoms, 6×6×6 k-mesh, spin-polarised): 24 min on 60 vCPUs (Intel Xeon).", "UppASD, classical Heisenberg Monte Carlo temperature scan with the model's ground state and spin waves (8 spins and 4,520 couplings per cell, supercells of some thousands of spins): 6.7 min on 2 vCPUs (AMD EPYC).", "Together these used 24 vCPU-hours."]}}